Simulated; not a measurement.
{"formula": "Sr6NiIn2", "space_group": "P2_1/c", "property": "Bader charges", "method": {"name": "r²SCAN, with Bader's analysis of the density", "program": "our DFT code", "known_error": "In our tests on over 100 crystals, our DFT code's and VASP's mean charges of an element differed by 0.01 e in the median, and by about 0.3 e at most, in perchlorates, where our DFT code's match a calculation with all the electrons."}, "notes": ["Sites are numbered by element in the order of the structure's list, and are given only where an element's atoms differ by 0.05 e or more.", "A Bader charge is not an oxidation state: in a salt it's usually smaller, and in an alloy it also counts how the atoms share the space.", "Our own script averages the atoms' charges, and gives any maximum of the density on a bond between two like atoms of a non-metal or metalloid to those atoms."], "caution": "Some of these results are doubtful; see the notes after them.", "structure": {"cell": {"a": 7.334, "b": 10.444, "c": 10.788, "beta": 121.72}, "sites": [["Sr", "4e", 0.1747, 0.0424, 0.3102], ["Sr", "4e", 0.2024, 0.7405, 0.0685], ["Sr", "4e", 0.3644, 0.1301, 0.036], ["Ni", "2a", 0, 0, 0], ["In", "4e", 0.2992, 0.0906, 0.6874]], "relaxed_in": "r²SCAN", "starting_structure": "a calculated one from the Alexandria database"}, "values": {"mean_charges_e": null}, "ground_state": {"method": "r²SCAN", "program": "our DFT code", "energy_above_hull_meV_per_atom": 115, "magnetic_order": "ferromagnetic", "kind_of_order_is_decided_in_this_method": false}, "notes_on_the_results": {"notes": ["A run for this analysis departs from the ground state's: a moment differs by 0.26 μB. So one of the two isn't converged, or they are in different states. For that reason its figures, which follow, don't count as the crystal's values.", "Bader charges, in e, as each element's mean: Sr +1.12, Ni −1.93 and In −2.41.", "Where an element's atoms differ, their charges by site are: Sr1 +1.17, Sr2 +1.09 and Sr3 +1.11.", "The atoms' regions have mean volumes, in Å³, of: Sr 27.7, Ni 41.4 and In 71.9.", "The remaining notes are on the crystal's structure and ground state.", "The magnetic order is undecided, since no order with opposed spins was tried. DFT often gives a metal weak moments that the real one lacks, so this one's may not be real."]}, "run_times": {"this_property": ["Our DFT code, r²SCAN single point with Bader charges, 2 runs (18 atoms, 126 k-points, spin-polarised): 3.9 to 4.0 min each on 16 vCPUs (Intel Xeon)."]}}